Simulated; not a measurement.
{"formula": "CdSc2Se4", "space_group": "Fd-3m", "property": "surface energy and band edges", "of": {"face": "(1 1 0)", "terminations": ["half a plane of Se, with Sc at 0.15 Å beneath it as cut", "half a plane of Se, with CdScSe2 at 1.83 Å beneath it as cut"]}, "method": {"name": "r²SCAN+rVV10 on a slab", "program": "dft"}, "notes": ["The cut leaves half of one plane on each side, and a face that ends in a whole plane can have very different values.", "The cut breaks 7.9 Sc–Se (2.70 Å) and 3.4 Cd–Se (2.62 Å) bonds per nm², for the two new faces together.", "The slab's two sides differ, so its energy and stress are their means, and any pair of numbers is in the order of the terminations.", "The slab is bare and stoichiometric. A learned potential (PET-OMat) chose its cut."], "caution": "Some of these results are doubtful; see the notes after them.", "structure": {"origin_choice": 2, "cell": {"a": 11.229}, "sites": [["Cd", "8a", 0.125, 0.125, 0.125], ["Sc", "16d", 0.5, 0.5, 0.5], ["Se", "32e", 0.2596, 0.2596, 0.2596]], "relaxed_in": "r²SCAN+rVV10", "starting_structure": "a calculated one from the Materials Project", "slab": {"atoms": 70, "thickness_A": 19.9, "surface_cell": {"a": 7.94, "b": 11.23, "gamma": 90.0}}}, "values": {"mean_surface_energy_J_per_m2": null, "ionisation_energy_eV": null, "electron_affinity_eV": null}, "ground_state": {"method": "r²SCAN+rVV10", "program": "dft", "energy_above_hull_meV_per_atom": 0, "magnetic_order": "none"}, "notes_on_the_results": {"notes": ["As cut, the slab seems to have an electric field inside, from a polar cut or from charge that passes between its sides, and it wasn't relaxed. Another termination of this face needn't have one. Such a field tilts a slab's levels, and makes its energy depend on its thickness. So its figures are unreliable, and none is given as a value.", "The remaining notes are on the crystal's structure and ground state.", "At its size, the gap in r²SCAN+rVV10 is typically 20 to 40% too narrow, by our tests, and can be under half the real one."], "on_the_method": {"known_error": "None applies, since it gives no value."}}, "run_times": {"this_property": ["The learned potential PET-OMat, first guess at the structure, which DFT may not use (14 atoms): 9 s on 4 vCPUs (Intel Xeon).", "The learned potential PET-OMat, screening and relaxations of candidate slabs, 3 runs (at most 128 atoms): from 1.8 min (1 face) to 7.0 min (8 faces) on 16 vCPUs (AMD EPYC), summing to 11 min.", "r²SCAN+rVV10 single point, 8 runs: from 30 s (14 atoms, 108 k-points) to 9.2 min (42 atoms, 49 k-points, cell with vacuum) on 4 vCPUs, summing to 23 min.", "r²SCAN+rVV10 single point, 15 runs: from 29 s (56 atoms, 6 k-points, cell with vacuum) to 4.2 min (84 atoms, 8 k-points, cell with vacuum) on 16 vCPUs, summing to 23 min.", "r²SCAN+rVV10 single point (28 atoms, 336 k-points): 6 s on one H100 GPU.", "r²SCAN+rVV10 relaxation in a fixed cell, 5 runs (6 k-points, cell with vacuum): from 46 s (42 atoms, 8 steps) to 2.0 min (56 atoms, 10 steps) on 16 vCPUs (AMD EPYC), summing to 7.0 min.", "r²SCAN+rVV10 relaxation in a fixed cell (84 atoms, 6 k-points, cell with vacuum, 7 steps): 9 s on one H100 GPU.", "r²SCAN+rVV10 single point with band energies (84 atoms, 8 k-points, bands at 14 k-points, cell with vacuum): 10 s on one H100 GPU.", "r²SCAN+rVV10 single point with band energies (14 atoms, 4×4×4 k-mesh, bands at 1 k-point): 17 s on 4 vCPUs (Intel Xeon Platinum 8259CL).", "r²SCAN+rVV10 single point with band energies, 2 runs (12 k-points, bands at 14 k-points, cell with vacuum): 1.9 min (70 atoms) and 2.1 min (84 atoms) on 16 vCPUs (AMD EPYC).", "HSE06 single point (14 atoms, 4×4×4 k-mesh): 27 s on 16 vCPUs (AMD EPYC).", "HSE06 single point, 3 runs (6 k-points, cell with vacuum): from 3.1 min (42 atoms) to 6.5 min (56 atoms) on 16 vCPUs (AMD EPYC), summing to 16 min.", "Together these used 18 vCPU-hours and 26 s of an H100.", "These runs were for 6 cuts of its faces together."]}}